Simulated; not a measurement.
{"formula": "Sr2CuRhO5", "space_group": "Cmc2_1", "property": "band gap and magnetic moments under pressure", "method": {"name": "r²SCAN, from cells of slightly less and more volume with the shape and atoms relaxed, at 0 K", "program": "dft", "known_error": "In our tests of r²SCAN on nine mostly stiff crystals without moments, the gap's dE/d ln V was on average 1.0 eV from the measured one and its dE/dP 7 meV per GPa, though a soft crystal's error per GPa can be many times that, and those tests say nothing of a magnet's slopes."}, "notes": ["The remaining notes are on the crystal's structure and ground state.", "r²SCAN binds monovalent Cu in oxides too weakly against divalent Cu and the metal, by about 0.1 eV for each Cu atom in our test against measurement. So it makes Cu₂O unstable against CuO and Cu, though the real one is stable.", "r²SCAN can choose the wrong magnetic order, or give one to a crystal that really has none."], "caution": "The crystal's structure or ground state is in some doubt; see the notes after the results.", "structure": {"cell": {"a": 3.322, "b": 14.542, "c": 9.626}, "sites": [["Sr", "4a", 0, 0.1221, 0], ["Sr", "4a", 0, 0.1254, 0.3988], ["Cu", "4a", 0, 0.4616, 0.2291], ["Rh", "4a", 0, 0.2124, 0.6943], ["O", "4a", 0, 0.0725, 0.6745], ["O", "4a", 0, 0.2894, 0.0644], ["O", "4a", 0, 0.293, 0.3238], ["O", "4a", 0, 0.3476, 0.6968], ["O", "4a", 0, 0.4958, 0.4152]], "relaxed_in": "r²SCAN", "starting_structure": "a calculated one from the Alexandria database"}, "values": {"gap_slope_with_pressure_meV_per_GPa": null, "gap_slope_with_log_volume_eV": null, "least_direct_gap_slope_with_log_volume_eV": null, "log_moment_slope_with_log_volume": 1.32, "hydrostatic_bulk_modulus_GPa": 95.4}, "ground_state": {"method": "r²SCAN", "program": "dft", "energy_above_hull_meV_per_atom": 87, "band_gap_eV": 0.06, "magnetic_order": "antiferromagnetic"}, "notes_on_the_results": {"notes": ["With 1% less and more volume (steps of 0.01 in ln V), and the shape and atoms relaxed, in the same magnetic order, the pressure changes by +0.97 and −0.94 GPa, which is a bulk modulus of 95.4 GPa. Each 1% of volume changes a by 0.11%, b by 0.50% and c by 0.39%.", "The r²SCAN gap falls under 0.05 eV, which counts as none, when squeezed, so no slope is given. From the squeezed cell to the stretched one, the conduction bands begin 0.050, 0.059 and 0.069 eV above the top of the valence bands.", "The integral of the spin density's size, which is 0.17 μB per atom, changes by −1.40% when squeezed and by +1.24% when stretched, so d ln m/d ln V is 1.32.", "The remaining notes are on the crystal's structure and ground state.", "In its magnetic order, a distortion strains the crystal by up to 0.2% and shifts atoms by up to 0.04 Å, which is averaged out in the structure that is given.", "Without a U, the gap in r²SCAN of a compound with moments on an open d shell can be several times too narrow.", "The ground state leaves out spin–orbit coupling, which is strong on Rh, and can change or remove the moments, and with them the order and any gap."]}, "run_times": {"this_property": ["r²SCAN relaxation in a fixed cell, 7 runs (36 atoms, 210 k-points, spin-polarised): from 2.2 min (1 step) to 6.9 min (7 steps) on 16 vCPUs (AMD EPYC), summing to 34 min.", "r²SCAN single point with band energies, 3 runs (36 atoms, 210 k-points, bands at 178 k-points, spin-polarised): 4.7 to 6.5 min each on 16 vCPUs (AMD EPYC), summing to 17 min.", "Together these used 14 vCPU-hours."]}}